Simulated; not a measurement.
{"formula": "C26H38Cl2N2O4Ru2", "space_group": "P-1", "property": "electric field gradients and quadrupole couplings", "method": {"name": "r²SCAN+rVV10", "program": "dft", "known_error": "In our tests on 74 crystals, 83 quadrupole couplings of various elements lay typically 10% from the measured ones, and within 25% four times in five, though small ones can be far off."}, "notes": ["The gradients are for atoms at rest. Vzz is the tensor's principal value of largest size. A coupling is the size of eQVzz/h, for the isotope's tabulated quadrupole moment Q (Stone, IAEA, INDC(NDS)-0833, 2021). A site's number counts its element's sites in the structure's order.", "Our tests had no ²H, and no ¹⁴N in a molecule. Where water or a CH₃, NH₃ or NH₄ group turns, a measured coupling is an average, and can be far smaller.", "The remaining notes are on the crystal's structure and ground state.", "In a crystal of molecules, the gap in r²SCAN+rVV10 was typically 35 to 45% narrower than by G₀W₀ in our tests."], "caution": "Some of these results are doubtful; see the notes after them.", "structure": {"cell": {"a": 8.332, "b": 9.388, "c": 10.225, "alpha": 71.55, "beta": 71.08, "gamma": 64.92}, "sites": [["N", "2i", 0.0521, 0.4818, 0.0492], ["H", "2i", 0.0374, 0.4615, 0.3547], ["H", "2i", 0.043, 0.0898, 0.315], ["H", "2i", 0.1115, 0.9821, 0.0854], ["H", "2i", 0.1199, 0.1241, 0.4413], ["H", "2i", 0.194, 0.029, 0.8111], ["H", "2i", 0.2133, 0.9322, 0.3988], ["H", "2i", 0.253, 0.5306, 0.5396], ["H", "2i", 0.2393, 0.4981, 0.7229], ["H", "2i", 0.3044, 0.2915, 0.4348], ["H", "2i", 0.3488, 0.4714, 0.2439], ["H", "2i", 0.3561, 0.0424, 0.1547], ["H", "2i", 0.3715, 0.1979, 0.732], ["H", "2i", 0.3778, 0.0949, 0.5366], ["H", "2i", 0.423, 0.0927, 0.2774], ["H", "2i", 0.4515, 0.4329, 0.6065], ["H", "2i", 0.4303, 0.8262, -0.0075], ["H", "2i", 0.4967, 0.7555, 0.1563], ["H", "2i", 0.4709, 0.3835, 0.9407], ["H", "2i", 0.521, 0.21, 0.4741], ["Ru", "2i", 0.0671, 0.6812, 0.0863], ["C", "2i", 0.0523, 0.5771, 0.3063], ["C", "2i", 0.0777, 0.1367, 0.7885], ["C", "2i", 0.0971, 0.8702, 0.1502], ["C", "2i", 0.1052, 0.2829, 0.7077], ["C", "2i", 0.1396, 0.3263, 0.0836], ["C", "2i", 0.1618, 0.0615, 0.3554], ["C", "2i", 0.2306, 0.5814, 0.2429], ["C", "2i", 0.2537, 0.7279, 0.1635], ["C", "2i", 0.2962, 0.2827, 0.6512], ["C", "2i", 0.3076, 0.1092, 0.2385], ["C", "2i", 0.3093, 0.4457, 0.6294], ["C", "2i", 0.3805, 0.2153, 0.5164], ["C", "2i", 0.438, 0.7316, 0.0876], ["O", "2i", 0.1359, 0.2226, 0.0299], ["O", "2i", 0.2408, 0.2796, 0.1784], ["Cl", "2i", 0.2633, 0.7048, 0.8504]], "relaxed_in": "r²SCAN+rVV10", "starting_structure": "a measured one from the Crystallography Open Database"}, "values": {"sites": {"N": {"Vzz_1e21_V_per_m2": 8.58, "asymmetry": 0.67, "isotope": "14N", "quadrupole_coupling_size_MHz": 4.24, "highest_NQR_line_MHz": 3.89}, "H1": {"Vzz_1e21_V_per_m2": 2.86, "asymmetry": 0.05, "isotope": "2H", "quadrupole_coupling_size_MHz": 0.198, "highest_NQR_line_MHz": 0.151}, "H2": {"Vzz_1e21_V_per_m2": 2.72, "asymmetry": 0.03, "isotope": "2H", "quadrupole_coupling_size_MHz": 0.188, "highest_NQR_line_MHz": 0.142}, "H3": {"Vzz_1e21_V_per_m2": 2.78, "asymmetry": 0.07, "isotope": "2H", "quadrupole_coupling_size_MHz": 0.192, "highest_NQR_line_MHz": 0.147}, "H4": {"Vzz_1e21_V_per_m2": 2.8, "asymmetry": 0.03, "isotope": "2H", "quadrupole_coupling_size_MHz": 0.194, "highest_NQR_line_MHz": 0.147}, "H5": {"Vzz_1e21_V_per_m2": 2.74, "asymmetry": 0.05, "isotope": "2H", "quadrupole_coupling_size_MHz": 0.189, "highest_NQR_line_MHz": 0.144}, "H6": {"Vzz_1e21_V_per_m2": 2.81, "asymmetry": 0.03, "isotope": "2H", "quadrupole_coupling_size_MHz": 0.194, "highest_NQR_line_MHz": 0.147}, "H7": {"Vzz_1e21_V_per_m2": 2.78, "asymmetry": 0.03, "isotope": "2H", "quadrupole_coupling_size_MHz": 0.192, "highest_NQR_line_MHz": 0.145}, "H8": {"Vzz_1e21_V_per_m2": 2.71, "asymmetry": 0.02, "isotope": "2H", "quadrupole_coupling_size_MHz": 0.187, "highest_NQR_line_MHz": 0.141}, "H9": {"Vzz_1e21_V_per_m2": 2.83, "asymmetry": 0.02, "isotope": "2H", "quadrupole_coupling_size_MHz": 0.195, "highest_NQR_line_MHz": 0.148}, "H10": {"Vzz_1e21_V_per_m2": 2.79, "asymmetry": 0.08, "isotope": "2H", "quadrupole_coupling_size_MHz": 0.193, "highest_NQR_line_MHz": 0.148}, "H11": {"Vzz_1e21_V_per_m2": 2.7, "asymmetry": 0.08, "isotope": "2H", "quadrupole_coupling_size_MHz": 0.186, "highest_NQR_line_MHz": 0.144}, "H12": {"Vzz_1e21_V_per_m2": 2.67, "asymmetry": 0.03, "isotope": "2H", "quadrupole_coupling_size_MHz": 0.184, "highest_NQR_line_MHz": 0.14}, "H13": {"Vzz_1e21_V_per_m2": 2.8, "asymmetry": 0.03, "isotope": "2H", "quadrupole_coupling_size_MHz": 0.193, "highest_NQR_line_MHz": 0.146}, "H14": {"Vzz_1e21_V_per_m2": 2.71, "asymmetry": 0.07, "isotope": "2H", "quadrupole_coupling_size_MHz": 0.187, "highest_NQR_line_MHz": 0.144}, "H15": {"Vzz_1e21_V_per_m2": 2.83, "asymmetry": 0.03, "isotope": "2H", "quadrupole_coupling_size_MHz": 0.195, "highest_NQR_line_MHz": 0.148}, "H16": {"Vzz_1e21_V_per_m2": 2.85, "asymmetry": 0.05, "isotope": "2H", "quadrupole_coupling_size_MHz": 0.197, "highest_NQR_line_MHz": 0.15}, "H17": {"Vzz_1e21_V_per_m2": 2.82, "asymmetry": 0.03, "isotope": "2H", "quadrupole_coupling_size_MHz": 0.195, "highest_NQR_line_MHz": 0.148}, "H18": {"Vzz_1e21_V_per_m2": 2.72, "asymmetry": 0.06, "isotope": "2H", "quadrupole_coupling_size_MHz": 0.188, "highest_NQR_line_MHz": 0.144}, "H19": {"Vzz_1e21_V_per_m2": 2.76, "asymmetry": 0.02, "isotope": "2H", "quadrupole_coupling_size_MHz": 0.191, "highest_NQR_line_MHz": 0.144}, "Ru": {"Vzz_1e21_V_per_m2": 7.23, "asymmetry": 0.71, "isotope": "101Ru", "quadrupole_coupling_size_MHz": 80.4, "highest_NQR_line_MHz": 22.3}, "C1": {"Vzz_1e21_V_per_m2": 3.05, "asymmetry": 0.19}, "C2": {"Vzz_1e21_V_per_m2": 3.31, "asymmetry": 0.14}, "C3": {"Vzz_1e21_V_per_m2": 2.6, "asymmetry": 0.24}, "C4": {"Vzz_1e21_V_per_m2": 2.59, "asymmetry": 0.07}, "C5": {"Vzz_1e21_V_per_m2": -1.56, "asymmetry": 0.3}, "C6": {"Vzz_1e21_V_per_m2": 0.69, "asymmetry": 0.77}, "C7": {"Vzz_1e21_V_per_m2": 2.42, "asymmetry": 0.3}, "C8": {"Vzz_1e21_V_per_m2": 3.63, "asymmetry": 0.04}, "C9": {"Vzz_1e21_V_per_m2": 0.71, "asymmetry": 0.77}, "C10": {"Vzz_1e21_V_per_m2": 4.9, "asymmetry": 0.16}, "C11": {"Vzz_1e21_V_per_m2": 0.78, "asymmetry": 0.95}, "C12": {"Vzz_1e21_V_per_m2": 0.62, "asymmetry": 0.14}, "C13": {"Vzz_1e21_V_per_m2": 1.07, "asymmetry": 0.66}, "O1": {"Vzz_1e21_V_per_m2": 12.2, "asymmetry": 0.22, "isotope": "17O", "quadrupole_coupling_size_MHz": 7.57, "highest_NQR_line_MHz": 2.25}, "O2": {"Vzz_1e21_V_per_m2": 17.2, "asymmetry": 0.64, "isotope": "17O", "quadrupole_coupling_size_MHz": 10.6, "highest_NQR_line_MHz": 2.99}, "Cl": {"Vzz_1e21_V_per_m2": 15.9, "asymmetry": 0.1, "Vzz_axis": "towards a neighbouring Ru", "isotope": "35Cl", "quadrupole_coupling_size_MHz": 31.3, "highest_NQR_line_MHz": 15.7}}}, "ground_state": {"method": "r²SCAN+rVV10", "program": "dft", "energy_above_hull_meV_per_atom": 161, "magnetic_order": "none"}, "notes_on_the_results": {"notes": ["By Löwdin's projections, Cl's p orbital along the axis of Vzz holds 1.68 electrons, and the two across it 1.95 each on average. These counts move charge from anions to cations, so they compare only between sites with like neighbours, and to about 0.03 electron. In our tests such counts followed large changes of a gradient, but not always those of about 10%.", "Where the asymmetry is near 1, Vzz's sign and axis say little."]}, "run_times": {"this_property": ["r²SCAN+rVV10 single point with electric field gradients (74 atoms, 60 k-points): 31 s on 16 vCPUs (AMD EPYC).", "r²SCAN+rVV10 single point (74 atoms, 60 k-points): 52 s on 16 vCPUs (AMD EPYC).", "Together these used 22 vCPU-minutes."]}}